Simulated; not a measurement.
{"formula": "HfRh", "space_group": "Pm-3m", "property": "sound speeds, the Debye temperature, and rough estimates of the thermal conductivity", "method": {"name": "Christoffel's equation for sound, starting from the crystal as relaxed in PBEsol", "program": "dft", "run_in": "PBEsol", "by_quantity": ["Debye temperature, longitudinal speed of sound, transverse speed of sound: PBEsol, from the elastic constants"], "in_general": "The elastic constants, from strained cells in the ground state's own method, give the speeds and the Debye temperature. Cahill's model gives the conductivity of a glass, and Slack's formula a rough one for the crystal, with no scattering calculated and the anharmonicity guessed from Poisson's ratio. In our test on 51 measured crystals, with r²SCAN's elastic constants, Slack's was typically off by a factor of 2.6, either way. The ground state's own program gives the stresses. Our own scripts fit the elastic constants to them, and apply the published formulas."}, "structure": {"cell": {"a": 3.232}, "sites": [["Hf", "1a", 0, 0, 0], ["Rh", "1b", 0.5, 0.5, 0.5]], "relaxed_in": "PBEsol", "starting_structure": "a measured one from the Crystallography Open Database"}, "values": {"longitudinal_sound_speed_of_a_polycrystal_in_km/s": 4.02, "shear_sound_speed_of_a_polycrystal_in_km/s": 1.27, "Debye_mean_of_the_sound_speeds_in_km/s": 1.27, "highest_sound_speed_in_any_direction_in_km/s": 4.45, "lowest_sound_speed_in_any_direction_in_km/s": 0.47, "acoustic_impedance_of_a_polycrystal_in_MRayl": 55.6, "Debye_temperature_from_the_elastic_constants_in_K": 147, "least_lattice_thermal_conductivity_at_300_K_by_Cahill's_model_in_W/(m_K)": 0.52, "lattice_thermal_conductivity_at_300_K_by_Slack's_formula_in_W/(m_K)": null}, "notes_on_the_results": {"notes": ["Sound, from the elastic constants by the DFT code's PBEsol: in a polycrystal 4.02 km/s lengthwise and 1.27 in shear, from a bulk modulus of 194 GPa, a shear modulus of 22.2 GPa and a density of 13.84 g/cm³. Its acoustic impedance is 55.6 MRayl.", "The three waves' speeds in km/s are 3.79, 2.08 and 2.08 along a. Over all directions they range from 0.47 to 4.45.", "Debye temperature: 147 K, from a mean speed of 1.27 km/s, which is over the single crystal's directions and weights the slowest waves most.", "Cahill's model gives 0.52 W/(m K) at 300 K for the conductivity that its lattice would have as a glass, which is roughly the least that it could have.", "In PBEsol it is a metal, whose electrons carry and scatter heat, so Slack's estimate is left out."]}, "run_times": {"this_calculation": ["PBEsol relaxation in a fixed cell for the elastic constants, 2 runs (2 atoms, 25×25×25 k-mesh, 1 step): 6 s each on 16 vCPUs (AMD EPYC)."]}}